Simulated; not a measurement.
{"formula": "Pd3PtAu4", "space_group": "I4/mmm", "property": "plasma frequency and Fermi velocity", "method": {"name": "r²SCAN", "program": "The DFT code and BoltzTraP2 26.3.1", "known_error": "In our tests on 28 metals, its plasma frequencies missed the measured ones by 13% in the median and were mostly too high, most of all in the magnets Fe and FeSn, at 1.7 and 2.6 times the measured."}, "notes": ["BoltzTraP2 interpolated the bands from 6664 irreducible k-points. The sums over the Fermi surface are at 300 K, without spin–orbit coupling. The plasma frequency is Drude's, unscreened. All electrons are taken to have one mean free path λ, which isn't calculated. Correlations that make electrons heavier are left out."], "values": {"plasma_frequency_eV": 6.28, "rms_fermi_velocity_1e5_m_per_s": 7.04, "resistivity_times_mean_free_path_1e-16_ohm_m2": 9.85, "lowest_plasma_frequency_eV": 5.9, "highest_plasma_frequency_eV": 6.46, "resistivity_times_mean_free_path_along_best_axis_1e-16_ohm_m2": 9.1, "resistivity_times_mean_free_path_along_worst_axis_1e-16_ohm_m2": 11.8}, "structure": {"cell": {"a": 4.01, "c": 16.112}, "sites": [["Pd", "2a", 0, 0, 0], ["Pd", "4e", 0, 0, 0.2503], ["Pt", "2b", 0, 0, 0.5], ["Au", "8g", 0, 0.5, 0.1255]], "relaxed_in": "r²SCAN", "starting_structure": "a calculated one from the Alexandria database"}, "ground_state": {"method": "r²SCAN", "program": "dft", "energy_above_hull_meV_per_atom": 43, "magnetic_order": "none"}, "notes_on_the_results": {"notes": ["The plasma frequency is 6.46 eV in the ab plane and 5.90 along c, with a root mean square of 6.28. On their own k-mesh, these sums have 0.49 states per eV and atom at the Fermi level.", "The resistivity times λ is 9.10 × 10⁻¹⁶ Ω m² in the ab plane and 11.8 along c, with a harmonic mean of 9.85."]}, "run_times": {"this_property": ["r²SCAN single point with band energies, 2 runs (8 atoms, 400 k-points): 16 s (bands at 60 k-points) and 24 s (bands at 157 k-points) on 4 vCPUs (Intel Xeon).", "r²SCAN single point with band energies, 17 runs (8 atoms, 400 k-points): from 7 s (bands at 320 k-points) to 16 s (bands at 952 k-points) on 16 vCPUs (AMD EPYC), summing to 3.4 min.", "BoltzTraP2, band interpolation and Boltzmann transport, 5 runs (8 atoms, 9 bands): from 9 s (60 irreducible k-points) to 69 s (2,397 irreducible k-points) on 4 vCPUs (AMD EPYC), summing to 2.0 min.", "BoltzTraP2, band interpolation and Boltzmann transport (8 atoms, 9 bands, 6,664 irreducible k-points): 4.6 min on 32 vCPUs (AMD EPYC).", "Together these used 3.5 vCPU-hours."]}}